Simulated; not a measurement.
{"formula": "RbZnBe3F9", "space_group": "P-6c2", "property": "Seebeck coefficient against doping and temperature", "of": {"carriers": "electrons"}, "method": {"name": "Boltzmann equation at a constant relaxation time, on r²SCAN's bands with spin–orbit coupling", "program": "The DFT code and BoltzTraP2 26.3.1", "known_error": "In our only tests with gaps over 1 eV in r²SCAN, on three oxides and TiCoSb, whose gaps reach 2.2 eV, it fell short of all 14 measured coefficients, typically by a third. Our checks add no k-points between the lines that a note describes, so a value can occasionally be off by several times what they show, above all where many bands cross near an edge, as in a supercell."}, "notes": ["Each mass is that of one parabolic band with as many electrons and the same conductivity or Seebeck coefficient.", "The values without an axis are for grains of all orientations side by side.", "While one sign of carrier conducts, the coefficient depends on how the relaxation time changes with energy, and not on its length. The second set of values has scattering in proportion to the density of states, which in doped crystals missed measurements by more, nearly always falling short, and sometimes had the wrong sign.", "The highest power factor is sought among the dopings of 10¹⁷ to 10²¹ per cm³ that give the coefficient the carriers' own sign, and leave the Fermi level within 0.5 eV of the gap.", "Doping only moves the Fermi level in the static crystal's bands, which is crude at 10²¹ per cm³. Phonon drag and polarons are left out, and whether the crystal can be so doped or so heated isn't calculated.", "The remaining notes are on the crystal's structure and ground state.", "The gap of a halide in r²SCAN is typically 25 to 35% too narrow, by our tests."], "structure": {"cell": {"a": 6.675, "c": 9.674}, "sites": [["Rb", "2a", 0, 0, 0], ["Zn", "2c", "1/3", "2/3", 0], ["Be", "6k", 0.4561, 0.0559, 0.25], ["F", "6k", 0.4249, 0.2766, 0.25], ["F", "12l", 0.0817, 0.4213, 0.1192]], "relaxed_in": "r²SCAN", "starting_structure": "a calculated one from the Materials Project"}, "values": {"net_doping_per_cm3": [1e+18, 1e+19, 1e+20, 1e+21], "seebeck_coefficient_microvolt_per_K": {"300 K": [-433, -240, -84, null], "600 K": [-523, -327, -146, null], "900 K": [-576, -379, -191, null]}, "seebeck_coefficient_with_scattering_by_density_of_states_microvolt_per_K": {"300 K": [-388, -199, null, null], "600 K": [-477, -282, -109, null], "900 K": [-529, -332, -149, null]}, "seebeck_coefficient_by_axis_microvolt_per_K": {"a": {"300 K": [-433, -240, -84, null], "600 K": [-523, -327, -146, null], "900 K": [-576, -379, -190, null]}, "c": {"300 K": [null, null, null, null], "600 K": [-524, -327, -146, null], "900 K": [-577, -380, -192, null]}}, "conductivity_over_relaxation_time_1e18_per_ohm_m_s": {"300 K": [0.044, 0.44, 4.4, null], "600 K": [0.044, 0.44, 4.3, null], "900 K": [0.043, 0.43, 4.2, null]}, "conductivity_over_relaxation_time_by_axis_1e18_per_ohm_m_s": {"a": {"300 K": [0.044, 0.44, 4.3, null], "600 K": [0.043, 0.43, 4.2, null], "900 K": [0.042, 0.42, 4.1, null]}, "c": {"300 K": [null, null, 4.5, null], "600 K": [0.045, 0.45, 4.5, null], "900 K": [0.045, 0.45, 4.4, null]}}, "fermi_level_above_the_conduction_band_bottom_eV": {"300 K": [-0.06, 0.0, 0.12, null], "600 K": [-0.18, -0.06, 0.1, null], "900 K": [-0.33, -0.14, 0.07, null]}, "conductivity_mass_in_electron_masses": {"300 K": [0.63, 0.64, 0.65, null], "600 K": [0.65, 0.65, 0.66, null], "900 K": [0.66, 0.66, 0.67, null]}, "seebeck_mass_in_electron_masses": {"300 K": [0.63, 0.63, 0.63, null], "600 K": [0.63, 0.63, 0.63, null], "900 K": [0.63, 0.63, 0.64, null]}, "highest_power_factor_over_relaxation_time_1e10_W_per_m_K2_s": {"300 K": 3.3, "600 K": null, "900 K": null}, "doping_at_that_power_factor_per_cm3": {"300 K": 4e+19, "600 K": null, "900 K": null}, "seebeck_coefficient_at_that_power_factor_microvolt_per_K": {"300 K": -133, "600 K": null, "900 K": null}, "gap_of_these_bands_eV": 7.03}, "ground_state": {"method": "r²SCAN", "program": "dft", "energy_above_hull_meV_per_atom": 0, "magnetic_order": "none"}, "notes_on_the_results": {"notes": ["The bands have a gap of 7.03 eV, against a gap of 7.03 eV without spin–orbit coupling.", "Within 0.3 eV of their bottom, the conduction bands have minima at Γ (one valley).", "The sums count the calculated bands' states within 1.2 eV of the band edges, with BoltzTraP2's limit on the Fermi function's argument (fd._FD_XMAX) set to 60. For the second set, our script finds the mean squared velocity at each energy in bins of 0.005 meV, on up to eight randomly shifted k-meshes.", "BoltzTraP2 interpolated the bands from 99 k-points that symmetry leaves distinct, and misses further points near the edges by about 1 meV. The crystal's lattice planes lie up to 9.7 Å apart, so each k-point near a band edge was put on a line of 16 across the zone, at right angles to those planes. As a check, the sums were repeated with lines of half as many, and with a Fourier series that is smoother from one line to the next, each time with other random shifts. That changes the given tables of Seebeck coefficients and conductivities by 5% or less, with a coefficient's size taken as at least 86 μV/K and at most 500. Any that it changes by over 5%, or doesn't give, is null, as is an axis's coefficient wherever its conductivity is. So is any mass or power factor that rests on one, or itself changes by over 10%, or whose best doping isn't settled.", "A Seebeck coefficient is also null where the Fermi level would lie over 0.5 eV beyond the gap, which wasn't calculated."]}, "run_times": {"this_property": ["r²SCAN+SOC single point with band energies, 2 runs (28 atoms, 48 k-points): 46 s (bands at 21 k-points) and 85 s (bands at 57 k-points) on 16 vCPUs (Intel Xeon).", "r²SCAN+SOC single point with band energies (28 atoms, 48 k-points, bands at 63 k-points): 3.8 min on 16 vCPUs (Intel Xeon).", "BoltzTraP2, band interpolation and Boltzmann transport, 3 runs (28 atoms, 32 bands): from 25 s (99 irreducible k-points) to 27 s (55 irreducible k-points) on 4 vCPUs (AMD EPYC), summing to 78 s.", "BoltzTraP2, band interpolation and search for valleys (28 atoms, 32 bands, 42 irreducible k-points): 2 s on 4 vCPUs (Intel Xeon).", "Together these used 1.7 vCPU-hours."]}}